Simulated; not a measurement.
{"formula": "Fe6NiIr", "space_group": "P4/mmm", "property": "Mössbauer parameters", "of": {"nucleus": "193Ir"}, "method": {"name": "r²SCAN", "program": "dft", "known_error": "These runs use the DFT code's usual PAW data, as the ground state did."}, "notes": ["The hyperfine field rests on the calculated magnetic order, leaves out its orbital and dipolar parts, which can be as large, and isn't given as a value. It has hardly been tested at this nucleus, and may be several times off.", "Spin–orbit coupling is left out, which can move the gradients at and beside Ir. In our tests it moved some heavy elements' by next to nothing, and Bi's in Bi₂Se₃ by over half.", "The gradients are those of the magnetic state, whose order, uneven filling of the orbitals or slight distortion can give a site a gradient or an asymmetry that the structure's symmetry forbids.", "The remaining notes are on the crystal's structure and ground state.", "r²SCAN puts the magnetic metals Cr, Fe and Co too low in energy beside many of their compounds, so one that has been made can seem unstable, most of all where that element is among its competing phases.", "The magnetic orders were compared without spin–orbit coupling, which is strong on Ir, and can change which is lowest.", "r²SCAN can give a metal moments that are too large, or that the real one lacks, and can choose the wrong order."], "structure": {"cell": {"a": 4.099, "c": 5.794}, "sites": [["Fe", "1a", 0, 0, 0], ["Fe", "1d", 0.5, 0.5, 0.5], ["Fe", "4i", 0, 0.5, 0.2564], ["Ni", "1b", 0, 0, 0.5], ["Ir", "1c", 0.5, 0.5, 0]], "relaxed_in": "r²SCAN", "starting_structure": "a calculated one from the Open Quantum Materials Database"}, "values": {"sites": {"Ir": {"isomer_shift_mm_per_s": 0.91, "quadrupole_splitting_mm_per_s": -0.4, "Vzz_1e21_V_per_m2": -2.58, "asymmetry": 0, "Vzz_axis": "along c", "contact_hyperfine_field_T": null}}}, "ground_state": {"method": "r²SCAN", "program": "dft", "energy_above_hull_meV_per_atom": 22, "magnetic_order": "ferromagnetic"}, "notes_on_the_results": {"notes": ["The parameters are for atoms at rest. Velocities are for the γ ray of 73 keV. The splitting has the sign of eQVzz, for the ground level's tabulated quadrupole moment Q of +751 mb (Stone, IAEA, INDC(NDS)-0833, 2021).", "At Ir the calculation gives a contact hyperfine field of −178.0 T, counted as positive along the crystal's net spin moment.", "By Löwdin's projections in the DFT code, Ir's d orbitals hold 8.15 electrons, and dxy + dx²−y² − (dxz + dyz)/2 − dz² is 0.00, with z along the axis of Vzz. These counts move charge from anions to cations, so they compare only between sites with like neighbours, and to about 0.03 electron. A positive imbalance makes Vzz more positive, but uneven p orbitals, which aren't counted, often outweigh it.", "The isomer shift is against Ir metal, from the density at the nucleus by a straight line that is fitted to the measured shifts of 7 sites. So few sites make the known error itself unsure, and five of them are complex ions, which we calculated in salts of our own choice."]}, "run_times": {"this_property": ["r²SCAN single point with electric field gradients (8 atoms, 3,920 k-points, spin-polarised): 76 s on 16 vCPUs (Intel Xeon).", "r²SCAN single point with electric field gradients on a coarser k-mesh as a check (8 atoms, 1,936 k-points, spin-polarised): 2.4 min on 4 vCPUs (Intel Xeon).", "r²SCAN single point (8 atoms, 864 k-points, spin-polarised): 80 s on 4 vCPUs (AMD EPYC).", "Together these used 35 vCPU-minutes."]}}